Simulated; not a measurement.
{"formula": "Zr6Sn2Si", "space_group": "P-62m", "property": "Mössbauer parameters", "of": {"nucleus": "119Sn"}, "method": {"name": "r²SCAN", "program": "dft", "known_error": "In our tests its isomer shifts missed 27 measured ones by 0.12 mm/s on average, and its splittings were typically a quarter off, and too large for tin(II)."}, "notes": ["The parameters are for atoms at rest. Velocities are for the γ ray of 23.87 keV. The splitting has the sign of eQVzz, for the excited level's tabulated quadrupole moment Q of −132 mb (Stone, IAEA, INDC(NDS)-0833, 2021).", "The isomer shift is against CaSnO₃ or SnO₂, from the density at the nucleus by a straight line that is fitted to the measured shifts of 27 sites. How well it ranks similar crystals hasn't been tested.", "Spin–orbit coupling is left out, which can move the gradients at and beside Sn. In our tests it moved some heavy elements' by next to nothing, and Bi's in Bi₂Se₃ by over half."], "values": {"sites": {"Sn": {"isomer_shift_mm_per_s": 1.7, "quadrupole_splitting_mm_per_s": -0.99, "Vzz_1e21_V_per_m2": 11.9, "asymmetry": 0, "Vzz_axis": "along c"}}}, "structure": {"cell": {"a": 7.677, "c": 3.865}, "sites": [["Zr", "3f", 0.2441, 0, 0], ["Zr", "3g", 0.6079, 0, 0.5], ["Sn", "2c", "1/3", "2/3", 0], ["Si", "1b", 0, 0, 0.5]], "relaxed_in": "r²SCAN", "starting_structure": "a guess, made by putting other elements into another crystal's structure, and relaxing or resizing it with learned potentials"}, "ground_state": {"method": "r²SCAN", "program": "dft", "energy_above_hull_meV_per_atom": 0, "magnetic_order": "none"}, "notes_on_the_results": {"notes": ["By Löwdin's projections, Sn's valence shell holds 1.34 s and 3.22 p electrons, of which the p orbital along the axis of Vzz holds 0.99 electrons, and the two across it 1.12 each on average. These counts move charge from anions to cations, so they compare only between sites with like neighbours, and to about 0.03 electron. In our tests an imbalance of under 0.2 electron followed the gradient poorly. In a few test crystals an s electron was worth about +3.6 mm/s of shift, and a p electron −0.4."]}, "run_times": {"this_property": ["r²SCAN single point with electric field gradients (9 atoms, 2,541 k-points): 20 s on 16 vCPUs (AMD EPYC).", "r²SCAN single point with electric field gradients (9 atoms, 1,377 k-points): 42 s on 4 vCPUs (AMD EPYC).", "r²SCAN single point (9 atoms, 637 k-points): 33 s on 4 vCPUs (AMD EPYC).", "Together these used 10 vCPU-minutes."]}}